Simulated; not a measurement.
{"step": "CH3O* → CH3* + O*", "face": "C54-TiSi₂(111)", "about": "Part of a network of reactions for the thermal atomic layer deposition of TiSi2 on itself. The slab was cut from the crystal at rev-vdW-DF2's lattice (a = 4.805, b = 8.267, c = 8.541 Å), and is 6.9 Å thick, with its lowest 42% of atoms held and Si outermost. In rev-vdW-DF2 it had the lowest surface energy of 26 endings of 9 low-index faces that aren't polar, each in its smallest cell, at chemical potentials midway between those of the film's equilibria with its two neighbouring solids. In rev-vdW-DF2's tests of this slab with Cl, CO and an adatom, a finer k-mesh than the energies' moved an energy of adsorption by up to 0.01 eV (1.1%), a wider cell (where the site was the same) by 0.006 eV (0.5%), and more held layers by 0.04 eV (3.5%), where the percentages are of those energies' mean size. The film is taken to be this form of the crystal, though it may grow in another, or be amorphous.", "method": "Plane-wave PAW DFT in our DFT code. rev-vdW-DF2 made the structures and vibrations, from starts that learned potentials proposed, and r²SCAN+rVV10, optB88-vdW and RPBE are single points on those structures. optB88-vdW is close kin to rev-vdW-DF2, so their agreement shows little, and RPBE has no dispersion, so it binds large fragments too weakly. A star marks what is adsorbed. Each fragment is alone in its cell on a clean face, where a film that grows is crowded and rough. Energies are electronic, with no zero-point energy unless they say so. The slab is Ti24Si48, with its lowest 30 atoms held, in a cell of 1.36 nm² by 22.5 Å, with a dipole correction. Its k-mesh is 2×2 shifted for structures and 3×3 for energies, which are extrapolated from a Gaussian smearing of 0.2 eV. Each energy had a search for lower electronic states. rev-vdW-DF2's also tested for a magnet, and the other methods have spin only where it found one. Wavenumbers are with the slab held still, so by the reduced mass the stretch of a bond to one of its atoms is too low, by up to about half where that atom is much the lighter. Reactants and products are each at their lowest found, and apart, from runs that aren't among those timed here. Atoms count as bonded within 1.22 times the sum of their covalent radii plus 0.1 Å, and hollows of different stacking aren't told apart.", "search": "The learned potential PET-MAD began 18 scans and 40 guesses with the bonds half made, and refined the lowest, which it also tried at 24 other places. Another learned potential climbed from 32 copies of the lowest tops. DFT tried 4 of the lowest paths, and a lower one may exist. Moves between sites and conformers are taken to be faster than the step. One calculator jumped between all these structures, which is the likely cause of any warning on its trajectory's energy.", "known_errors": ["Against 15 barriers of small molecules on Ru, Rh, Ir and NiAl, derived from measurements (three are those of functionals that match molecular beams, one of them RPBE), the mean absolute error was 0.41 eV (46% of the mean size) in rev-vdW-DF2, 0.50 (55%) in r²SCAN+rVV10, 0.35 (39%) in optB88-vdW and 0.16 (18%) in RPBE. On average rev-vdW-DF2 put the 7 from the gas 0.56 eV (77%) too low, the 5 splittings on the surface 0.29 eV (31%) too low and the 3 recombinations 0.28 eV (22%) too high. In rev-vdW-DF2, 29 differences between them of over 0.2 eV (0.87 on average) were 58% off, and 86% had the right sign. So rev-vdW-DF2 missed our pass mark (0.2 eV and 25%, with differences under 50% off and 85% right in sign). RPBE met it. Trends between faces are barely tested. No measured case had a halogen, a precursor or a large ligand, or was on Mo or a silicide.", "A random 162 steps were searched again on PET-MAD alone, about three times as hard and from another seed. In rev-vdW-DF2 its top was over 0.1 eV lower (about 14% of a typical barrier) in 24, and that much higher in 11. Only 10 of the lower ones were converged saddles that lead to the products, and those were at most 0.5 eV lower.", "As a test of the program alone, VASP made r²SCAN+rVV10 single points on the same structures for 1099 steps of smaller fragments without spin. Its barriers differed from our DFT code's by a mean 0.004 eV (0.6% of their mean size), and by at most 0.03."], "outcome": "The top is a saddle that was converged on DFT's forces, with a negative curvature along its mode. DFT relaxations from its two sides gave the structures before and after it. Those could stop at 0.05 eV/Å, so either may be a shelf and no true minimum.", "top_above_the_reactants_eV": {"rev-vdW-DF2": 1.41, "r²SCAN+rVV10": 1.47, "optB88-vdW": 1.37, "RPBE": 1.38, "range": "0.10 eV, 7% of their mean size (0.10 eV without RPBE)"}, "reaction_energy_eV": {"rev-vdW-DF2": -0.94, "r²SCAN+rVV10": -1.03, "optB88-vdW": -0.95, "RPBE": -0.95, "range": "0.09 eV, 9% of their mean size (0.09 eV without RPBE)", "signs": "agree"}, "rates": {"about": "By transition-state theory, at kT/h over the highest in free energy of the top and the two sides, with no tunnelling, diffusion or count of equivalent paths. Where two fragments meet, a constant is per site, and is to be multiplied by both coverages. The adsorbate's atoms vibrate harmonically on a rigid slab, with imaginary modes and those under 50 cm⁻¹ raised to that, which understates the entropy of what is loosely bound.", "°C": [200, 300, 400], "forward": {"rev-vdW-DF2_zero_point_change_to_the_top_eV": -0.13, "rev-vdW-DF2_prefactor_over_the_top_at_300_°C_per_s": "2.2e+13", "log10_rate_constant_per_s": {"rev-vdW-DF2": [-0.5, 2.0, 3.8], "r²SCAN+rVV10": [-1.1, 1.5, 3.3], "optB88-vdW": [0.0, 2.4, 4.1], "RPBE": [-0.1, 2.4, 4.1], "range": [1.1, 0.9, 0.8], "range_without_RPBE": [1.1, 0.9, 0.8]}}, "backward": {"rev-vdW-DF2_zero_point_change_to_the_top_eV": -0.04, "rev-vdW-DF2_prefactor_over_the_top_at_300_°C_per_s": "4.3e+13", "log10_rate_constant_per_s": {"rev-vdW-DF2": [-11.1, -6.7, -3.7], "r²SCAN+rVV10": [-12.7, -8.0, -4.7], "optB88-vdW": [-10.8, -6.5, -3.4], "RPBE": [-10.7, -6.4, -3.4], "range": [2.0, 1.6, 1.3], "range_without_RPBE": [1.9, 1.5, 1.3]}}}, "in_rev-vdW-DF2": {"apart": {"CH3O*": "O to 1 Si and 1 Ti", "CH3*": "C to 1 Si", "O*": "O to 1 Si and 1 Ti"}, "along_the_path": {"before": {"eV_against_the_top_on_the_structures_mesh": -1.35, "parting_C1–O5_Å": 1.45, "bonded": "O to 1 Si and 1 Ti"}, "top": {"eV_against_the_top_on_the_structures_mesh": 0.0, "parting_C1–O5_Å": 2.06, "bonded": "O to 1 Si and 1 Ti"}, "after": {"eV_against_the_top_on_the_structures_mesh": -2.77, "parting_C1–O5_Å": 2.81, "bonded": "C to 1 Si; O to 1 Si and 1 Ti"}}, "at_the_top": {"bonds_to_the_slab_Å": {"O5–Si(s)": [1.66], "O5–Ti(s)": [2.03]}, "own_bonds_Å": {"C1–H2": 1.09, "C1–H3": 1.09, "C1–H4": 1.09}, "bader_charge_e": -1.17, "bader_charges_e": {"C1": -0.04, "H2": 0.07, "H3": 0.06, "H4": 0.06, "O5": -1.31}, "work_function_eV": {"clean": 4.68, "with_it": 4.42}, "d_band_centre_of_the_bonded_atoms_when_clean_eV": 1.13, "moment_of_the_cell_μB": 0.31, "largest_move_of_a_slab_atom_Å": 0.43, "wavenumbers_cm-1": "501i 72 108 125 161 317 612 622 698 985 1352 1379 2989 3143 3174", "structure_Å": "C1 0.00 0.00 2.30; H2 0.46 0.93 2.64; H3 -0.85 -0.36 2.88; H4 0.68 -0.75 1.89; O5 -0.76 1.13 0.75; Ti(s) 0.24 1.72 -0.91; Si(s) -1.28 -0.32 0.10"}}, "notes_on_the_results": {"doubts": ["The minimum just after the top lies 0.42 eV below the products apart, so the way back from there is that much higher."]}, "run_times": ["a search for a fragment's poses with the learned potential PET-MAD (77 atoms): 127 s on 16 vCPUs (AMD EPYC).", "a search for a step's saddles with the learned potential PET-MAD (77 atoms): 634 s on 16 vCPUs (AMD EPYC).", "rev-vdW-DF2 search for a saddle and its ends in our DFT code, with the learned potential PET-MAD choosing the steps, 2 runs (77 atoms): 924 to 1,700 s each on 16 vCPUs (AMD EPYC, Intel Xeon).", "rev-vdW-DF2 relaxation of a slab in our DFT code (72 atoms): 25 s on 16 vCPUs (AMD EPYC).", "rev-vdW-DF2 single point on a slab in our DFT code, with a search for lower electronic states, 3 runs (72 to 77 atoms): 15 to 465 s each on 16 vCPUs (AMD EPYC).", "r²SCAN+rVV10 single point on a slab in our DFT code, with a search for lower electronic states, 2 runs (72 to 77 atoms): 68 to 251 s each on 16 vCPUs (AMD EPYC).", "optB88-vdW single point on a slab in our DFT code, with a search for lower electronic states, 2 runs (72 to 77 atoms): 23 to 262 s each on 16 vCPUs (AMD EPYC, Intel Xeon).", "RPBE single point on a slab in our DFT code, with a search for lower electronic states, 2 runs (72 to 77 atoms): 31 to 611 s each on 16 vCPUs (AMD EPYC, Intel Xeon).", "searches for saddles and their ends with a learned potential, and not DFT (77 atoms): 8 s on one shared H100.", "rev-vdW-DF2 force constants of an adsorbate by finite differences in our DFT code (77 atoms): 1,299 s on 16 vCPUs (Intel Xeon)."]}